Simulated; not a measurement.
{"title": "the first reaction of F₂ near the Si–Si dimer bond of (*O)₂(*SiH)SiH, on Si(100)-(2×1), with one H on each dimer atom", "sort": "an etchant's first reaction at a bond", "process": "chemical etching, by neutral molecules or atoms in a vacuum, with no ions, light or solvent", "equation": "the surface + F₂(g) → F (on a further Si43) + F (on a further Si51), with the surface's Si43–Si51 parted", "notation": "A star marks an atom that is bound to the rest of the solid, a dot a dangling bond, and (g) one molecule or atom in the gas.", "surface": "Si(100)-(2×1), with one H on each dimer atom. An O atom was put into each of two of the reacting atom's bonds to the solid.", "molecules": ["F₂, fluorine"], "method": {"slab": "The slab was cut from the bulk crystal, with 7 atomic layers and an H-capped back. The lowest 2 layers and their H are held. For this record DFT relaxed all but the 32 held atoms of the slab's 82 (Si₅₆H₂₄O₂), in a periodic cell of 10.87 by 10.87 Å at 90° (1.18 nm²) that is 25 Å high.", "dft": "Plane-wave PAW DFT, with a cutoff of 570 eV (around which the plane waves fade out), a 2×2 mesh of k-points shifted from Γ by 0.5 and 0.5 of a step, Gaussian smearing of 0.01 eV and a dipole correction. Each gas is one molecule in a box, at the same cutoff. Structures were converged on r²SCAN+rVV10's own forces, to 0.03 eV/Å unless a doubt says otherwise, by our optimiser, in which a learned potential only chooses the next point. Each energy is then a single point with a search for lower electronic states, magnetic ones included. The values in HSE06-D3(BJ), rev-vdW-DF2, RPBE and ωB97M-V are such single points on r²SCAN+rVV10's structures, and not those methods' own minima or saddles. RPBE has no dispersion term, so can put a state that dispersion binds, as it does a large adsorbed molecule, far too high.", "search": "Paths were searched with the potential PET-MAD (PET-MAD-S 1.6, learned from r²SCAN without spin), with D3(BJ) added. From 3 choices of reacting atoms it relaxed 80 poses with the bonds half made, tried to climb from 16 of them to saddles, and drove the bonds from 10 other starts, and found 10 paths, repeats included. The choices were of these sorts: end on; side on. One of the lowest paths was then tried in DFT. A lower path, or another reaction altogether, may exist. Any barrier between the gas and the path's start wasn't searched for in DFT. Beside those counts, a second search from 40 new starts, with another learned potential, offered DFT no further path. Paths that begin after some other reaction were refused.", "zero_point_terms": "They are harmonic, from the vibrations of 9 atoms at and around the reacting bonds, with all the others held.", "warnings": "The optimiser's points go through the program's interface for dynamics, which can warn of a trajectory's energy whenever the search jumps to an unrelated structure. A real change of electronic state at a given structure shows against its single point, and is then listed as a doubt."}, "known_errors": ["Where 17 saddles from the same search were set against experiments, mostly for small molecules on silicon and metals, r²SCAN+rVV10's energy from the gas was off by 0.38 eV on average (70% of their mean size), and too low in 16. Against seven measured activation energies of eliminations from silanes, halodisilanes and germanes in the gas, r²SCAN+rVV10 with zero-point terms was off by 0.18 eV on average (8%), and missed our mark on the changes between like reactions (0.28 eV off, or about 100% of their mean size). On those molecules ωB97M-V (7%) and CCSD(T) (5%) met our marks. The highest step of one atom's removal didn't predict the measured activation energies of eight whole etches of Si and SiO₂, and missed our mark. Three of those, all by halogens or their atoms, had a stage for which no path to a stable product was found, and the other five were off by 0.8 eV on average (about 80%).", "In a random 44 steps with a whole barrier, a harder search from another seed moved that by a mean 0.04 eV (3%), and lowered no highest saddle by over 0.05 eV, but in two it found only a barrier 0.3 or 0.5 eV (5 or 48%) higher. Of eight with a partial or stray path, it lowered one by 1.05 eV (75% of those barriers' mean). Of 11 with no barrier, it gave a saddle in one. ", "Energies are electronic ones, extrapolated to no smearing, with no zero-point, thermal or entropy terms and no spin–orbit coupling. They hold for this slab and coverage, and the slab's size wasn't varied for this case.", "Only this bond was searched, so the etchant may react more easily at another. "], "doubts": ["This is the flat monohydride, whereas a wafer that was last cleaned in HF is rougher and richer in H.", "Some of these results are doubtful; see the notes after them."], "reacting_bonds": {"mechanism_searched": "A search for the cleavage of just this bond found no path from the whole etchant and surface. So this one asked only for one F–F bond's parting beside it, and the equation tells what followed.", "how_the_search_began": "end on", "bonds_to_break": ["F83–F84"], "pairs_that_the_search_drew_together": ["Si52–F83"]}, "outcome": "No barrier was found along this path. DFT followed it downhill to the reacted state. It starts 0.09 eV below the reactants apart, with the gas's nearest atom 2.8 Å from one of the surface's.", "values": [{"quantity": "barrier from the path's start to its end", "definition": "No saddle was found, in r²SCAN+rVV10. The other methods didn't test that.", "eV": {"r²SCAN+rVV10": 0.0}}, {"quantity": "reaction energy", "definition": "The energy of the path's end less that of the reactants apart. It's negative where the step releases energy. The product is the minimum in which this path ends, and may not be the lowest.", "eV": {"r²SCAN+rVV10": -7.01, "HSE06-D3(BJ)": -6.75, "rev-vdW-DF2": -6.68, "RPBE": -6.05, "ωB97M-V": -7.12}, "agreement": "The slab's 4 methods with dispersion agree on the sign, and span 0.44 eV, or 6% of r²SCAN+rVV10's value. RPBE, without dispersion, has the same sign as r²SCAN+rVV10.", "zero_point_term_to_add_eV": {"r²SCAN+rVV10": 0.07}}], "states": {"about": "All of these are r²SCAN+rVV10's, unless a key names another method. An atom's number is its place in the cell, and a bonded neighbour is any atom within about 1.3 times the sum of the covalent radii, which at a saddle can be a mere contact. Energies count from the surface before the step, with any arriving gas far away. Stiff vibrations are the harmonic ones above 1300 cm⁻¹, of the atoms around the reacting bonds alone. Bader's charges are left out where their basins were doubtful, and on a slab with covalent bonds between like atoms, where their signs can mislead. Löwdin's are on another scale, and are too positive by the electrons that their orbitals miss, as their mean shows. A slab's gap and edges are those of the whole thin slab at its k-points, surface states and underside included, so they aren't the material's own. Those points omit Γ, so they can overstate even the slab's gap, and serve only to compare states. Where a molecule has no bound empty level, its LUMO is a state of its box. The dipole is the whole cell's, and is positive where its positive end is on top.", "in_order": [{"state": "the surface before the step", "is": "a minimum", "stiff_vibrations_per_cm": [2149, 2225], "bonded_neighbours_Å": {"Si52": "H76 1.49, Si44 2.36, Si43 2.36, Si49 2.40"}, "loewdin_charges_e": {"Si52": 0.05, "mean of all atoms": 0.04}, "gap_eV": {"r²SCAN+rVV10": 1.77, "HSE06-D3(BJ)": 2.23}, "band_edges_from_the_vacuum_eV": {"r²SCAN+rVV10": {"highest_filled": -5.24, "lowest_empty": -3.47}, "HSE06-D3(BJ)": {"highest_filled": -5.51, "lowest_empty": -3.28}}, "dipole_e_Å": 0.0}, {"state": "the arriving gas", "is": "a molecule of F₂", "lengths_Å": {"F83–F84": 1.4}, "bonded_neighbours_Å": {"F83": "F84 1.40", "F84": "F83 1.40"}, "loewdin_charges_e": {"F83": 0.02, "F84": 0.02, "mean of all atoms": 0.02}, "homo_lumo_gap_eV": {"r²SCAN+rVV10": 4.73, "HSE06-D3(BJ)": 7.19}}, {"state": "the path's start", "is": "no minimum, but the point from which DFT's free relaxation began, as the potential's search placed it", "energy_eV": -0.09, "lengths_Å": {"F83–F84": 1.43, "Si52–F83": 3.6}}, {"state": "the path's end", "is": "a minimum", "energy_eV": -7.01, "lengths_Å": {"F83–F84": 2.46, "Si52–F83": 3.67}, "stiff_vibrations_per_cm": [2162, 2231], "bonded_neighbours_Å": {"Si52": "H76 1.49, Si44 2.34, Si43 2.35, Si49 2.40", "F83": "Si51 1.61", "F84": "Si43 1.63"}, "loewdin_charges_e": {"Si52": 0.03, "F83": -0.47, "F84": -0.47, "mean of all atoms": 0.04}, "gap_eV": {"r²SCAN+rVV10": 1.78, "HSE06-D3(BJ)": 2.24}, "dipole_e_Å": -0.12, "other_bonds_since_the_reactants": "Si43–F84 and Si51–F83 formed, and Si43–Si51 parted"}]}, "structures": {"about": "Positions in Å of the reacting groups and the atoms that hold them, with the vacuum along +z. The minima and saddles are r²SCAN+rVV10's. The slab is periodic in its plane, so two bonded atoms may be printed a cell apart.", "the path's start": "Si43 4.00 1.43 13.76; Si44 6.72 4.16 13.75; Si49 3.46 4.69 15.73; Si51 2.18 0.47 14.95; Si52 5.09 3.07 15.05; H76 5.71 2.48 16.27; F83 3.71 2.04 18.21; F84 4.39 0.89 18.74", "the path's end": "Si43 4.28 1.39 13.65; Si44 6.70 4.19 13.70; Si49 3.46 4.62 15.72; Si51 1.21 0.42 15.74; Si52 5.15 3.07 15.04; H76 5.81 2.48 16.24; F83 2.50 1.01 16.51; F84 3.71 0.16 14.55"}, "notes_on_the_results": {"doubts": ["By the path's end, Si43–Si51 parted too. The search didn't ask for that, and the energies include it."]}, "run_times": ["relaxations with the learned potential PET-MAD and D3(BJ) (82 atoms): 89 s on 8 vCPUs (AMD EPYC).", "r²SCAN+rVV10 relaxation, with the learned potential PET-MAD choosing the steps, 6 runs (82 to 84 atoms): 31 to 193 s each on 16 vCPUs (AMD EPYC, Intel Xeon).", "r²SCAN+rVV10 single point, with a search for lower electronic states, 8 runs (82 to 84 atoms): 45 to 322 s each on 16 vCPUs (AMD EPYC, Intel Xeon).", "search for the step's paths with the learned potential PET-MAD and D3(BJ), 2 runs (84 atoms): 838 to 2,726 s each on 16 vCPUs (AMD EPYC).", "starts for a second search with the learned potential PET-MAD and D3(BJ), 2 runs (84 atoms): 199 to 314 s each on 8 vCPUs (AMD EPYC, Intel Xeon).", "searches for saddles and their ends with a learned potential, and not DFT, 2 runs (84 atoms): 134 to 211 s each on one shared H100.", "search for the lowest product with the learned potential PET-MAD and D3(BJ) (84 atoms): 161 s on 16 vCPUs (AMD EPYC).", "r²SCAN+rVV10 relaxation of a molecule in the DFT code, with the learned potential PET-MAD choosing the steps (2 atoms): 16 s on 8 vCPUs (AMD EPYC).", "r²SCAN+rVV10 single point of a molecule in the DFT code, with a search for lower electronic states (2 atoms): 18 s on 8 vCPUs (AMD EPYC).", "rev-vdW-DF2 single point of a molecule in the DFT code, with a search for lower electronic states (2 atoms): 8 s on 8 vCPUs (AMD EPYC).", "RPBE single point of a molecule in the DFT code, with a search for lower electronic states (2 atoms): 5 s on 8 vCPUs (AMD EPYC).", "HSE06-D3(BJ) single point of a molecule in the DFT code, with a search for lower electronic states (2 atoms): 14 s on 8 vCPUs (AMD EPYC).", "ωB97M-V single point of a molecule in the DFT code, with a search for lower electronic states (2 atoms): 33 s on 8 vCPUs (AMD EPYC).", "rev-vdW-DF2 single point, with a search for lower electronic states, 4 runs (82 to 84 atoms): 57 to 120 s each on 16 vCPUs (Intel Xeon, Intel Xeon 6975P-C).", "RPBE single point, with a search for lower electronic states, 4 runs (82 to 84 atoms): 58 to 81 s each on 16 vCPUs (AMD EPYC 9755, Intel Xeon, Intel Xeon 6975P-C).", "HSE06-D3(BJ) single point, with a search for lower electronic states, 4 runs (82 to 84 atoms): 261 to 886 s each on 16 vCPUs (AMD EPYC, Intel Xeon).", "ωB97M-V single point, with a search for lower electronic states, 4 runs (82 to 84 atoms): 855 to 1,159 s each on 16 vCPUs (AMD EPYC, Intel Xeon).", "r²SCAN+rVV10 force constants by finite differences in the DFT code, 4 runs (82 to 84 atoms): 673 to 1,051 s each on 16 vCPUs (AMD EPYC 9755).", "r²SCAN+rVV10 force constants by finite differences in the DFT code (2 atoms): 20 s on 8 vCPUs (AMD EPYC).", "r²SCAN+rVV10 search for saddles and their ends in the DFT code, with the learned potential PET-MAD choosing the steps (84 atoms): 659 s on 16 vCPUs (AMD EPYC 9755).", "search for open lines to the bond with the learned potential PET-MAD and D3(BJ) (84 atoms): 466 s on 16 vCPUs (AMD EPYC).", "r²SCAN+rVV10 search for a direct attack in the DFT code, with the learned potential PET-MAD choosing the steps, 2 runs (84 atoms): 178 to 237 s each on 16 vCPUs (AMD EPYC, Intel Xeon).", "search for an intact product with the learned potential PET-MAD and D3(BJ) (84 atoms): 481 s on 16 vCPUs (AMD EPYC)."]}